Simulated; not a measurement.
{"formula": "Rb2LiRuF6", "space_group": "Fm-3m", "property": "Mössbauer parameters", "of": {"nucleus": "99Ru"}, "method": {"name": "r²SCAN", "program": "dft", "known_error": "In our tests its isomer shifts missed 11 measured ones by 0.06 mm/s on average, of a range of 1.9."}, "notes": ["The parameters are for atoms at rest. Velocities are for the γ ray of 89.4 keV. The coupling is eQVzz, for the excited level's tabulated quadrupole moment Q of +231 mb (Stone, IAEA, INDC(NDS)-0833, 2021).", "The hyperfine field rests on the calculated magnetic order, leaves out its orbital and dipolar parts, which can be as large, and isn't given as a value. In our tests on two oxides, with parallel spins, it was 0.9 and 2.9 times the measured one.", "The isomer shift is against Ru metal, from the density at the nucleus by a straight line that is fitted to the measured shifts of 11 sites. Four of those are complex ions, which we calculated in salts of our own choice. We haven't compared this nucleus's calculated couplings with measured ones.", "The gradients are those of the magnetic state, whose order, uneven filling of the orbitals or slight distortion can give a site a gradient or an asymmetry that the structure's symmetry forbids.", "The gradient at Ru depends on how its open d shell is filled, which spin–orbit coupling, left out here, can change. In our tests on four salts of Fe with nearly degenerate d orbitals, the splittings were mostly 1.6 to 3 times too large.", "The remaining notes are on the crystal's structure and ground state.", "r²SCAN can choose the wrong magnetic order, or give one to a crystal that really has none."], "caution": "The crystal's structure or ground state is in some doubt; see the notes after the results.", "structure": {"cell": {"a": 8.242}, "sites": [["Rb", "8c", 0.25, 0.25, 0.25], ["Li", "4a", 0, 0, 0], ["Ru", "4b", 0.5, 0.5, 0.5], ["F", "24e", 0.2556, 0, 0]], "relaxed_in": "r²SCAN", "starting_structure": "a calculated one from the Materials Project"}, "values": {"sites": {"Ru": {"isomer_shift_mm_per_s": -0.77, "quadrupole_coupling_mm_per_s": -1.82, "Vzz_1e21_V_per_m2": -23.4, "asymmetry": 0, "Vzz_axis": "along ⟨100⟩ (towards a neighbouring F)", "contact_hyperfine_field_T": null}}}, "ground_state": {"method": "r²SCAN", "program": "dft", "energy_above_hull_meV_per_atom": 13, "magnetic_order": "antiferromagnetic", "kind_of_order_is_decided_in_this_method": false}, "notes_on_the_results": {"notes": ["At Ru the calculation gives a contact hyperfine field of size 23.3 T.", "By Löwdin's projections, Ru's d orbitals hold 6.27 electrons, and dxy + dx²−y² − (dxz + dyz)/2 − dz² is −0.77, with z along the axis of Vzz. These counts move charge from anions to cations, so they compare only between sites with like neighbours, and to about 0.03 electron. A positive imbalance makes Vzz more positive, but uneven p orbitals, which aren't counted, often outweigh it.", "The structure's symmetry would allow no gradient at Ru, but the magnetic order, or a distortion too slight to be shown, breaks that symmetry.", "The remaining notes are on the crystal's structure and ground state.", "The magnetic order is undecided, since the lowest states are too close to rank with confidence.", "A distortion to a lower symmetry strains the crystal by up to 0.7% and shifts atoms by up to 0.03 Å, which is averaged out in the structure that is given.", "Without a U, the gap in r²SCAN of a compound with moments on an open d shell can be several times too narrow.", "The ground state leaves out spin–orbit coupling, which is strong on Ru, and can change or remove the moments, and with them the order and any gap."]}, "run_times": {"this_property": ["r²SCAN single point with electric field gradients (20 atoms, 150 k-points, spin-polarised): 21 s on 16 vCPUs (Intel Xeon).", "r²SCAN single point (20 atoms, 150 k-points, spin-polarised): 37 s on 16 vCPUs (Intel Xeon).", "Together these used 15 vCPU-minutes."]}}